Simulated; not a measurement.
{"formula": "La3SbO3", "space_group": "C2/m", "property": "Seebeck coefficient against doping and temperature", "of": {"carriers": "electrons"}, "method": {"name": "Boltzmann equation at a constant relaxation time, on r²SCAN's bands with spin–orbit coupling", "program": "The DFT code and BoltzTraP2 26.3.1", "known_error": "In our tests on 18 doped crystals with gaps under 1 eV in r²SCAN, it missed 76 measured coefficients by 24 μV/K in the median, and nine in ten by under 100. Our checks add no k-points between the lines that a note describes, so a value can occasionally be off by several times what they show, above all where many bands cross near an edge, as in a supercell."}, "notes": ["Each mass is that of one parabolic band with as many electrons and the same conductivity or Seebeck coefficient. Those are of the electrons alone, and count the undoped crystal's own among them.", "The values without an axis are for grains of all orientations side by side. In so low a symmetry the axes are the conductivity's principal ones, which are found anew at each doping and temperature.", "While one sign of carrier conducts, the coefficient depends on how the relaxation time changes with energy, and not on its length. The second set of values has scattering in proportion to the density of states, which in doped crystals missed measurements by more, nearly always falling short, and sometimes had the wrong sign.", "The highest power factor is sought among the dopings of 10¹⁷ to 10²¹ per cm³ that give the coefficient the carriers' own sign, and leave the Fermi level within 0.5 eV of the gap.", "Doping only moves the Fermi level in the static crystal's bands, which is crude at 10²¹ per cm³. Phonon drag and polarons are left out, and whether the crystal can be so doped or so heated isn't calculated."], "caution": "Some of these results are doubtful; see the notes after them.", "values": {"net_doping_per_cm3": [1e+18, 1e+19, 1e+20, 1e+21], "seebeck_coefficient_microvolt_per_K": {"300 K": [-598, -401, -212, -79], "600 K": [-702, -506, -312, -138], "900 K": [211, -505, -366, -179]}, "seebeck_coefficient_with_scattering_by_density_of_states_microvolt_per_K": {"300 K": [-538, -341, -154, -8], "600 K": [-624, -432, -236, -60], "900 K": [476, -359, -294, -110]}, "seebeck_coefficient_by_axis_microvolt_per_K": {"best conducting": {"300 K": [-590, -392, -201, -53], "600 K": [-683, -485, -289, -115], "900 K": [584, -540, -346, -160]}, "second": {"300 K": [-603, -405, -216, -86], "600 K": [-713, -515, -320, -147], "900 K": [-646, -570, -375, -188]}, "third": {"300 K": [-635, -439, -266, -128], "600 K": [-744, -562, -366, -172], "900 K": [-658, -346, -399, -204]}}, "conductivity_over_relaxation_time_1e18_per_ohm_m_s": {"300 K": [0.023, 0.23, 2.2, 16], "600 K": [0.016, 0.16, 1.6, 12], "900 K": [0.048, 0.12, 1.1, 9.3]}, "conductivity_over_relaxation_time_by_axis_1e18_per_ohm_m_s": {"best conducting": {"300 K": [0.042, 0.42, 4.0, 23], "600 K": [0.026, 0.26, 2.4, 17], "900 K": [0.1, 0.16, 1.6, 12]}, "second": {"300 K": [0.02, 0.2, 2.0, 15], "600 K": [0.015, 0.15, 1.4, 12], "900 K": [0.026, 0.11, 1.1, 9.2]}, "third": {"300 K": [0.007, 0.07, 0.69, 10], "600 K": [0.0078, 0.077, 0.78, 7.9], "900 K": [0.018, 0.081, 0.67, 6.3]}}, "undoped_seebeck_coefficient_microvolt_per_K": {"600 K": 564, "900 K": 451}, "undoped_seebeck_coefficient_with_scattering_by_density_of_states_microvolt_per_K": {"600 K": 727, "900 K": 579}, "undoped_seebeck_coefficient_by_axis_microvolt_per_K": {"best conducting": {"600 K": 902, "900 K": 635}, "second": {"600 K": -796, "900 K": -590}, "third": {"600 K": -756, "900 K": -589}}, "undoped_conductivity_over_relaxation_time_1e18_per_ohm_m_s": {"600 K": 0.0015, "900 K": 0.062}, "undoped_conductivity_over_relaxation_time_by_axis_1e18_per_ohm_m_s": {"best conducting": {"600 K": 0.0035, "900 K": 0.16}, "second": {"600 K": 0.00055, "900 K": 0.017}, "third": {"600 K": 0.00033, "900 K": 0.011}}, "undoped_carriers_of_each_sign_per_cm3": {"600 K": 1.9e+16, "900 K": 9.1e+17}, "fermi_level_above_the_conduction_band_bottom_eV": {"300 K": [-0.12, -0.05, 0.01, 0.12], "600 K": [-0.3, -0.18, -0.06, 0.09], "900 K": [-0.49, -0.34, -0.16, 0.04]}, "conductivity_mass_in_electron_masses": {"300 K": [1.2, 1.2, 1.3, 1.7], "600 K": [1.8, 1.8, 1.8, 2.3], "900 K": [2.5, 2.5, 2.6, 3.0]}, "seebeck_mass_in_electron_masses": {"300 K": [2.3, 2.3, 2.3, 2.7], "600 K": [2.6, 2.6, 2.6, 2.7], "900 K": [2.7, 2.7, 2.7, 2.7]}, "highest_power_factor_over_relaxation_time_1e10_W_per_m_K2_s": {"300 K": 12, "600 K": 24, "900 K": 30}, "doping_at_that_power_factor_per_cm3": {"300 K": 4e+20, "600 K": 6e+20, "900 K": 1e+21}, "seebeck_coefficient_at_that_power_factor_microvolt_per_K": {"300 K": -124, "600 K": -169, "900 K": -182}, "gap_of_these_bands_eV": 0.97}, "structure": {"cell": {"a": 13.893, "b": 4.123, "c": 12.379, "beta": 118.66}, "sites": [["La", "4i", 0.1192, 0, 0.4442], ["La", "4i", 0.1279, 0, 0.8989], ["La", "4i", 0.3462, 0, 0.7933], ["Sb", "4i", 0.377, 0, 0.317], ["O", "4i", 0.064, 0, 0.2024], ["O", "4i", 0.3104, 0, 0.589], ["O", "4i", 0.3392, 0, 0.9883]], "relaxed_in": "r²SCAN", "starting_structure": "a measured one from the Crystallography Open Database"}, "ground_state": {"method": "r²SCAN", "program": "dft", "energy_above_hull_meV_per_atom": 0, "magnetic_order": "none"}, "notes_on_the_results": {"notes": ["The undoped crystal's own electrons and holes change the coefficient by 10 μV/K or more up to 10¹⁹ per cm³ at 900 K, and the second set's often at heavier doping and lower temperature too. Those values, of which some even have their sign reversed, hang on the gap, and on giving electrons and holes the same relaxation time. r²SCAN usually makes a gap too narrow.", "The bands have a gap of 0.97 eV, against a gap of 1.00 eV without spin–orbit coupling. r²SCAN puts empty f bands too low and filled ones too high, so these results would be unreliable if the narrow f bands of La lay near a band edge, which this calculation doesn't tell.", "Within 0.3 eV of their bottom, the conduction bands have minima at a point near k = (0.99, 0.18, 0) (2 valleys), at a point near k = (1, 0.35, −0.5) (2 valleys, 0.10 eV higher), at the zone-boundary point k = (1, 0, 0) (one valley, 0.10 eV higher) and at a point near k = (0.8, 0.26, −0.76) (2 valleys, 0.20 eV higher). Here k is in the reciprocal axes of the conventional cell. Valleys with a barrier of under 15 meV between them count as one. Where two bands cross, the interpolation can make the crossing look like a valley.", "The sums count the calculated bands' states within 1.2 eV of the band edges, with BoltzTraP2's limit on the Fermi function's argument (fd._FD_XMAX) set to 60. For the second set, our script finds the mean squared velocity at each energy in bins of 0.005 meV, on up to eight randomly shifted k-meshes.", "BoltzTraP2 interpolated the bands from 1,204 k-points that symmetry leaves distinct, and misses further points near the edges by about 1 meV. The crystal's lattice planes lie up to 10.9 Å apart, so each k-point near a band edge was put on a line of 12 across the zone, at right angles to those planes. As a check, the sums were repeated with lines of half as many, and with a Fourier series that is smoother from one line to the next, each time with other random shifts. That changes the given tables of Seebeck coefficients and conductivities by 3% or less, with a coefficient's size taken as at least 86 μV/K and at most 500.", "The undoped values hang on the gap, and the coefficient above all on the assumption that electrons and holes have the same relaxation time. At 600 K they hold only for a perfect crystal, since a real one's defects can outnumber so few carriers. At 300 K so few carriers cross the gap that they aren't given.", "The remaining notes are on the crystal's structure and ground state.", "At its size, the gap in r²SCAN is typically 20 to 40% too narrow, by our tests, and can be under half the real one."]}, "run_times": {"this_property": ["r²SCAN+SOC single point with band energies, 8 runs (14 atoms, 80 k-points): from 35 s (bands at 40 k-points) to 5.6 min (bands at 171 k-points) on 16 vCPUs, summing to 17 min.", "BoltzTraP2, band interpolation and Boltzmann transport, 3 runs (14 atoms, 13 bands): from 43 s to 97 s (both of those: 1,204 irreducible k-points) on 4 vCPUs (Intel Xeon), summing to 3.6 min.", "BoltzTraP2, band interpolation and search for valleys (14 atoms, 13 bands, 698 irreducible k-points): 21 s on 4 vCPUs (AMD EPYC).", "Together these used 4.8 vCPU-hours."]}}